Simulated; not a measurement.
{"formula": "Sr2AlO3F", "space_group": "P4/nmm", "property": "shifts of the vibrations at Γ with pressure", "method": {"name": "harmonic modes at Γ, from force constants by perturbation theory in r²SCAN, in cells with 2% less and more volume, with the shape and atoms relaxed", "program": "The DFT code, with our own scripts for the modes and their slopes", "known_error": "In our tests on 14 insulators without moments, half of 62 measured slopes, all under 10 cm⁻¹ per GPa, were met within 0.4, and nine in ten within 1.1."}, "notes": ["A Grüneisen parameter is −d ln ν/d ln V, and a slope is that times the frequency over the bulk modulus, both at zero pressure and 0 K.", "In our tests, two codes' Grüneisen parameters differed by up to 0.15 for lines above 170 cm⁻¹, and mostly by up to 0.4 for those from 90 to 150, and none under 90 was compared. For a line near 90 cm⁻¹ that pressure softens fast, they were −5.9 and −4.4.", "Polar modes are taken at their transverse frequencies.", "The remaining notes are on the crystal's structure and ground state.", "The gap in r²SCAN is typically 20 to 30% too narrow, by our tests."], "structure": {"origin_choice": 2, "cell": {"a": 3.725, "c": 13.21}, "sites": [["Sr", "2c", 0.25, 0.25, 0.1018], ["Sr", "2c", 0.25, 0.25, 0.3765], ["Al", "2c", 0.25, 0.25, 0.7743], ["O", "2c", 0.25, 0.25, 0.9117], ["O", "4f", 0.75, 0.25, 0.2513], ["F", "2c", 0.25, 0.25, 0.5686]], "relaxed_in": "r²SCAN", "starting_structure": "a calculated one, made by putting other elements into a structure from the Materials Project or the Crystallography Open Database and relaxing it with the learned potential PET-OMat"}, "values": {"highest_mode_slope_cm-1_per_GPa": 2.8, "highest_mode_gruneisen_parameter": 0.46, "least_gruneisen_parameter_of_modes_from_50_cm-1": 0.3, "modes": [{"frequency_cm-1": 66, "symmetry": "Eg", "allowed_in": "Raman", "gruneisen_parameter": 0.3, "slope_cm-1_per_GPa": 0.2, "kinetic_energy_and_motion": "Sr 70%, O 17%"}, {"frequency_cm-1": 114, "symmetry": "Eu", "allowed_in": "infrared", "gruneisen_parameter": 1.4, "slope_cm-1_per_GPa": 1.4, "kinetic_energy_and_motion": "Sr 89%"}, {"frequency_cm-1": 131, "symmetry": "Eg", "allowed_in": "Raman", "gruneisen_parameter": 1.6, "slope_cm-1_per_GPa": 1.8, "kinetic_energy_and_motion": "Sr 98%"}, {"frequency_cm-1": 140, "symmetry": "A1g", "allowed_in": "Raman", "gruneisen_parameter": 3.0, "slope_cm-1_per_GPa": 3.6, "kinetic_energy_and_motion": "Sr 68%, O 20%"}, {"frequency_cm-1": 148, "symmetry": "A2u", "allowed_in": "infrared", "gruneisen_parameter": 1.9, "slope_cm-1_per_GPa": 2.4, "kinetic_energy_and_motion": "Sr 68%, F 30%"}, {"frequency_cm-1": 149, "symmetry": "Eu", "allowed_in": "infrared", "gruneisen_parameter": 4.1, "slope_cm-1_per_GPa": 5.2, "kinetic_energy_and_motion": "F 83%, Sr 17%"}, {"frequency_cm-1": 181, "symmetry": "Eg", "allowed_in": "Raman", "gruneisen_parameter": 2.68, "slope_cm-1_per_GPa": 4.2, "kinetic_energy_and_motion": "F 92%"}, {"frequency_cm-1": 212, "symmetry": "A1g", "allowed_in": "Raman", "gruneisen_parameter": 1.7, "slope_cm-1_per_GPa": 3.1, "kinetic_energy_and_motion": "Sr 94%"}, {"frequency_cm-1": 228, "symmetry": "Eu", "allowed_in": "infrared", "gruneisen_parameter": 1.72, "slope_cm-1_per_GPa": 3.4, "kinetic_energy_and_motion": "O 52%, Sr 27%, Al 20%"}, {"frequency_cm-1": 232, "symmetry": "Eg", "allowed_in": "Raman", "gruneisen_parameter": 1.68, "slope_cm-1_per_GPa": 3.3, "kinetic_energy_and_motion": "O 50%, Sr 23%, Al 22%"}, {"frequency_cm-1": 242, "symmetry": "A2u", "allowed_in": "infrared", "gruneisen_parameter": 2.43, "slope_cm-1_per_GPa": 5.0, "kinetic_energy_and_motion": "Sr 41%, O 34%, Al 17%"}, {"frequency_cm-1": 250, "symmetry": "A1g", "allowed_in": "Raman", "gruneisen_parameter": 2.41, "slope_cm-1_per_GPa": 5.2, "kinetic_energy_and_motion": "F 63%, Al 19%"}, {"frequency_cm-1": 294, "symmetry": "A1g", "allowed_in": "Raman", "gruneisen_parameter": 0.96, "slope_cm-1_per_GPa": 2.4, "kinetic_energy_and_motion": "F 34%, Sr 28%, Al 24%"}, {"frequency_cm-1": 301, "symmetry": "A2u", "allowed_in": "infrared", "gruneisen_parameter": 1.87, "slope_cm-1_per_GPa": 4.8, "kinetic_energy_and_motion": "F 51%, Sr 24%, Al 20%"}, {"frequency_cm-1": 304, "symmetry": "B1g", "allowed_in": "Raman", "gruneisen_parameter": 1.19, "slope_cm-1_per_GPa": 3.1, "kinetic_energy_and_motion": "O 100%"}, {"frequency_cm-1": 305, "symmetry": "B2u", "allowed_in": "neither Raman nor infrared", "gruneisen_parameter": 1.2, "slope_cm-1_per_GPa": 3.1, "kinetic_energy_and_motion": "O 100%"}, {"frequency_cm-1": 315, "symmetry": "Eu", "allowed_in": "infrared", "gruneisen_parameter": 0.97, "slope_cm-1_per_GPa": 2.6, "kinetic_energy_and_motion": "O 88%"}, {"frequency_cm-1": 326, "symmetry": "Eg", "allowed_in": "Raman", "gruneisen_parameter": 0.94, "slope_cm-1_per_GPa": 2.6, "kinetic_energy_and_motion": "O 91%"}, {"frequency_cm-1": 428, "symmetry": "Eu", "allowed_in": "infrared", "gruneisen_parameter": 1.44, "slope_cm-1_per_GPa": 5.3, "kinetic_energy_and_motion": "Al 52%, O 48%; stretches Al–O"}, {"frequency_cm-1": 428, "symmetry": "Eg", "allowed_in": "Raman", "gruneisen_parameter": 1.43, "slope_cm-1_per_GPa": 5.3, "kinetic_energy_and_motion": "Al 52%, O 48%; stretches Al–O"}, {"frequency_cm-1": 550, "symmetry": "A2u", "allowed_in": "infrared", "gruneisen_parameter": 0.58, "slope_cm-1_per_GPa": 2.7, "kinetic_energy_and_motion": "O 70%, Al 26%"}, {"frequency_cm-1": 563, "symmetry": "A1g", "allowed_in": "Raman", "gruneisen_parameter": 0.77, "slope_cm-1_per_GPa": 3.7, "kinetic_energy_and_motion": "O 94%"}, {"frequency_cm-1": 627, "symmetry": "Eu", "allowed_in": "infrared", "gruneisen_parameter": 1.76, "slope_cm-1_per_GPa": 9.4, "kinetic_energy_and_motion": "O 92%; stretches Al–O"}, {"frequency_cm-1": 627, "symmetry": "Eg", "allowed_in": "Raman", "gruneisen_parameter": 1.76, "slope_cm-1_per_GPa": 9.4, "kinetic_energy_and_motion": "O 92%; stretches Al–O"}, {"frequency_cm-1": 671, "symmetry": "A2u", "allowed_in": "infrared", "gruneisen_parameter": 0.62, "slope_cm-1_per_GPa": 3.5, "kinetic_energy_and_motion": "O 70%, Al 26%; stretches Al–O"}, {"frequency_cm-1": 715, "symmetry": "A1g", "allowed_in": "Raman", "gruneisen_parameter": 0.46, "slope_cm-1_per_GPa": 2.8, "kinetic_energy_and_motion": "O 59%, Al 40%; stretches Al–O"}], "bulk_modulus_GPa": 117, "percent_change_of_axes_for_1_percent_of_volume": {"a": 0.29, "c": 0.43}}, "ground_state": {"method": "r²SCAN", "program": "dft", "energy_above_hull_meV_per_atom": 17, "magnetic_order": "none"}, "notes_on_the_results": {"notes": ["A separate calculation of its harmonic spectrum, by frozen waves, found no imaginary mode at its own wavevectors."]}, "run_times": {"this_property": ["r²SCAN relaxation in a fixed cell, 3 runs (14 atoms, 196 k-points): from 16 s (2 steps) to 40 s (6 steps) on 4 vCPUs, summing to 75 s.", "r²SCAN relaxation in a fixed cell, 2 runs (14 atoms, 196 k-points): 6 s (2 steps) and 9 s (4 steps) on 16 vCPUs (AMD EPYC).", "r²SCAN DFPT Γ-point phonons with their ground state, 3 runs (14 atoms, 50 k-points): 8 to 21 s each on 16 vCPUs, summing to 43 s.", "Together these used 20 vCPU-minutes."]}}